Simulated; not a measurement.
{"formula": "Y2ScRh3", "space_group": "P4/mmm", "property": "Bader charges", "method": {"name": "r²SCAN, with Bader's analysis of the density", "program": "our DFT code", "known_error": "In our tests on over 100 crystals, our DFT code's and VASP's mean charges of an element differed by 0.01 e in the median, and by about 0.3 e at most, in perchlorates, where our DFT code's match a calculation with all the electrons."}, "notes": ["A Bader charge is not an oxidation state: in a salt it's usually smaller, and in an alloy it also counts how the atoms share the space.", "Our own script averages the atoms' charges, and gives any maximum of the density on a bond between two like atoms of a non-metal or metalloid to those atoms.", "Electrons between the atoms, as in an electride, count as an atom's unless the density has a maximum there."], "values": {"mean_charges_e": {"Y": 1.6, "Sc": 1.59, "Rh": -1.59}, "mean_basin_volumes_Å3": {"Y": 14.3, "Sc": 10.4, "Rh": 24.5}}, "structure": {"cell": {"a": 3.324, "c": 10.198}, "sites": [["Y", "2g", 0, 0, 0.3277], ["Sc", "1a", 0, 0, 0], ["Rh", "1d", 0.5, 0.5, 0.5], ["Rh", "2h", 0.5, 0.5, 0.1512]], "relaxed_in": "r²SCAN", "starting_structure": "a calculated one from the Alexandria database"}, "ground_state": {"method": "r²SCAN", "program": "our DFT code", "energy_above_hull_meV_per_atom": 25, "magnetic_order": "none"}, "run_times": {"this_property": ["Our DFT code, r²SCAN single point with Bader charges (6 atoms, 768 k-points): 15 s on 4 vCPUs (AMD EPYC)."]}}